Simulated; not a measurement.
{"conductor": "CoSi2 (fluorite)", "boundary": "Σ3 (112)[1-10] symmetric tilt boundary", "disorientation_deg": 60.0, "guest": "S in place of Co", "series": ["The resistance that guests add to the Σ3 (112)[1-10] symmetric tilt boundary of CoSi2 (fluorite)", "The resistance that S adds to conductors' grain boundaries"], "method": "Landauer transmission at zero bias between two semi-infinite perfect crystals, from plane-wave PAW DFT in our DFT code, in r²SCAN, PBEsol and LAK (the meta-GGA of Lebeda, Aschebrock and Kümmel), all on one structure. The junction's potential comes from a slab of 135 atoms, with about 15 Å or more of each crystal, k-points that span 38 Å or more, a Gaussian smearing of 0.1 eV and no search for lower electronic states. Each crystal's potential comes from a bulk run of its own. The plane waves fade out smoothly around 510 eV in r²SCAN, 390 eV in PBEsol and 570 eV in LAK. The conductance per area, G, is averaged over the electrons' energies at 300 K, with the atoms at rest, and is summed over 560 inequivalent k-points in r²SCAN, which the program refined. With G₁ and G₂ the perfect crystals' ballistic conductances, the specific resistance is 1/G − (1/G₁ + 1/G₂)/2, a formula that takes the arriving electrons' directions to be randomised. 1 fΩ m² is 10⁻¹⁵ Ω m². Those sizes and methods are of the cell with 2.89 guests per nm². The clean boundary has the same cutoffs, in its own repeat.", "structure_found_by": "The clean boundary is flat, ordered and at 0 K. 869 trials on interatomic potentials, ranked by the learned potential PET-MAD, proposed its forms, at the crystal's own composition. r²SCAN relaxed the best in a periodic bicrystal, whose boundaries are about 12 Å apart, and this is the lowest that ended soundly, or the simplest that ties with it. It was then set between two perfect crystals at r²SCAN's lattice, which were held at the offset of that bicrystal's grains, and r²SCAN relaxed the 19 Å between them again, in a slab with about 7 Å or more of each. At 0.96 guests per nm², a learned potential proposed the guest's sites, r²SCAN relaxed 6 of them, and the lowest sound one was taken. Each denser cell starts from that site in a smaller repeat, with no new search, so it needn't be the lowest form at its coverage, and whether it would form wasn't calculated. Every cell was relaxed as a bicrystal with guests at one of its two boundaries, whose grains could part and slide, and then between perfect crystals as the clean one was. The guests are an ordered array, and not a random one. The dilute guest had no moment over 0.1 μB, so no cell has spin.", "tests": "On 15 ordered grain boundaries in 11 conductors, 25 Å of each crystal in the slab changed the resistance by at most 0.5%. Relaxing a region about 10 Å thicker around each of those boundaries changed its resistance by at most 2%. As a second code, SIESTA with TBtrans repeated 200 of our smaller ordered boundaries in PBEsol, on the same structures and by the same formula. Of those, 95 had a guest, and 183 were drawn at random. It gave no result on 2 more. Our DFT code's whole resistance differed from SIESTA's by a median 1.3%, and by at most 20%. In seven null tests, in which the guest was the host's own atom in a shaken supercell, the resistance came within 1.5% of the clean boundary's, and our margin for a real change is twice that. Without the refined run, what the guests add in the main method moved by a median 0.2% of the clean boundary's resistance, and by at most 3%, in 51 cells of 19 cases. A null test at copper's coherent twin was then 3.6% off, so without that run the margin is 7% at a boundary that reflects under a tenth.", "lab_check": "We found no usable measurement of what a known amount of an impurity adds to a boundary's resistance. On elemental metals' clean boundaries this method missed its lab check, as in earlier studies, since real polycrystals resisted up to several times as much.", "the_dilute_site": {"about": "In r²SCAN, PBEsol and RPBE, on r²SCAN's structures, scaled to each method's lattice, at a fixed length and at 0 K. A negative energy favours the boundary over the guest's lowest such site in the bulk. That form was also relaxed in a larger cell, of 324 sites, and these energies count from there. In 20 tests, twice the area moved such an energy by about 0.04 eV on average (3 to 6% of the mean size), and by 0.2 eV at most. The lab check above isn't of these energies.", "sort": "in place of Co", "distance_from_the_boundary's_plane_A": 1.15}, "by_coverage": [{"guests_per_nm2": 0.96, "guests'_spacing_along_their_rows_and_between_those_A": [9.2, 11.3], "doubts": ["Some of these results are doubtful; see the notes after them."], "results": {"r²SCAN": {"specific_resistance_fOhm_m2": 1.46, "conductance_per_fOhm_m2": 0.3707, "perfect_crystal's_ballistic_conductance_per_fOhm_m2": 0.811, "percent_of_channels_reflected": 54.3, "program's_estimate_of_the_k_sum's_error_in_the_conductance_percent": 0.8}, "PBEsol": {"specific_resistance_fOhm_m2": 1.39, "conductance_per_fOhm_m2": 0.3823, "perfect_crystal's_ballistic_conductance_per_fOhm_m2": 0.817, "percent_of_channels_reflected": 53.2, "program's_estimate_of_the_k_sum's_error_in_the_conductance_percent": 0.7}, "LAK": {"specific_resistance_fOhm_m2": 1.52, "conductance_per_fOhm_m2": 0.3628, "perfect_crystal's_ballistic_conductance_per_fOhm_m2": 0.806, "percent_of_channels_reflected": 55.0, "program's_estimate_of_the_k_sum's_error_in_the_conductance_percent": 0.7}}, "clean_boundary's_specific_resistance_fOhm_m2": {"r²SCAN": 1.71, "PBEsol": 1.6, "LAK": 1.8}, "added_resistance_fOhm_m2": {"r²SCAN": -0.24, "PBEsol": -0.21, "LAK": -0.29}, "added_as_percent_of_the_clean": {"r²SCAN": -14, "PBEsol": -13, "LAK": -16}, "agreement": "All 3 methods with a value have it lower the resistance, by 13% to 16%.", "in_r²SCAN": {"guest's_neighbours_within_1.25_times_its_shortest_bonds_A": {"Co": [2.22], "Si": [2.4, 2.4, 2.5, 2.52, 2.57, 2.57, 2.61]}, "widening_over_the_clean_boundary_A": 0.07, "grains'_slide_from_the_start_A": 0.28, "largest_change_in_a_distance_under_3.5_A_from_the_start_A": 0.22, "guest's_Bader_charge_e": -1.32}, "notes_on_the_results": {"doubts": ["In r²SCAN and PBEsol and LAK this cell or the clean one lacks the second, refined self-consistent run, so their difference is less sure."]}}, {"guests_per_nm2": 2.89, "guests'_spacing_along_their_rows_and_between_those_A": [3.8, 9.2], "doubts": ["Some of these results are doubtful; see the notes after them."], "results": {"r²SCAN": {"specific_resistance_fOhm_m2": 2.6, "conductance_per_fOhm_m2": 0.261, "perfect_crystal's_ballistic_conductance_per_fOhm_m2": 0.812, "percent_of_channels_reflected": 67.8, "program's_estimate_of_the_k_sum's_error_in_the_conductance_percent": 0.7}, "PBEsol": {"specific_resistance_fOhm_m2": 2.37, "conductance_per_fOhm_m2": 0.278, "perfect_crystal's_ballistic_conductance_per_fOhm_m2": 0.817, "percent_of_channels_reflected": 66.0, "program's_estimate_of_the_k_sum's_error_in_the_conductance_percent": 0.6}, "LAK": {"specific_resistance_fOhm_m2": 2.77, "conductance_per_fOhm_m2": 0.2494, "perfect_crystal's_ballistic_conductance_per_fOhm_m2": 0.807, "percent_of_channels_reflected": 69.1, "program's_estimate_of_the_k_sum's_error_in_the_conductance_percent": 0.7}}, "clean_boundary's_specific_resistance_fOhm_m2": {"r²SCAN": 1.71, "PBEsol": 1.6, "LAK": 1.8}, "added_resistance_fOhm_m2": {"r²SCAN": 0.89, "PBEsol": 0.77, "LAK": 0.97}, "added_as_percent_of_the_clean": {"r²SCAN": 52, "PBEsol": 48, "LAK": 54}, "agreement": "All 3 methods with a value have it raise the resistance, by 48% to 54%.", "in_r²SCAN": {"guest's_neighbours_within_1.25_times_its_shortest_bonds_A": {"Co": [2.24], "Si": [2.36, 2.36, 2.52, 2.52, 2.52, 2.54, 2.71]}, "widening_over_the_clean_boundary_A": 0.12, "grains'_slide_from_the_start_A": 0.33, "largest_change_in_a_distance_under_3.5_A_from_the_start_A": 0.41, "guest's_Bader_charge_e": -1.34}, "notes_on_the_results": {"doubts": ["In r²SCAN and PBEsol and LAK this cell or the clean one lacks the second, refined self-consistent run, so their difference is less sure."]}}], "the_boundary": {"about": "In r²SCAN, for the clean boundary in the periodic bicrystal. A bond joins unlike atoms within 2.88 Å. An atom is disturbed if its neighbours lie, as a root mean square, over a tenth of the shortest bond from their places in either grain.", "lattice_constants_A": [5.316, 5.316, 5.316], "energy_J_m2": 0.712, "excess_volume_A3_per_A2": 0.14, "repeat's_area_A2": 34.6, "the_boundary's_plane_is": "no mirror or glide plane", "disturbed_atoms_per_nm2": 43.3, "net_bonds_missing_per_nm2": 2.9, "shortest_distances_A": {"bicrystal": {"Co–Co": 2.41, "Co–Si": 2.22, "Si–Si": 2.42}, "bulk": {"Co–Co": 3.76, "Co–Si": 2.3, "Si–Si": 2.66}}}, "structure_at_2.89_guests_per_nm2": {"guest's_place_among_the_atoms_between_counted_from_0": 28, "repeat_in_the_plane_A": [[3.7587, 0.0, 0.0], [0.0, 9.2068, 0.0]], "lower_crystal": {"fills_the_heights_below_A": 2.709, "vectors_A": [[-3.7587, 0.0, 0.0], [0.0, -9.2068, 0.0], [1.8793, -3.0689, 1.085]], "atoms_A": [["Co", 2.819, -1.168, -0.004], ["Si", 2.819, -0.401, 2.166], ["Si", 2.819, 1.134, 6.506]]}, "atoms_between_A": [["Si", 0.94, 1.124, 3.236], ["Si", 0.94, 5.725, 3.263], ["Co", 0.94, 8.03, 3.248], ["Si", 2.819, 7.256, 4.33], ["Si", 2.819, 2.659, 4.34], ["Co", 2.819, 4.954, 4.346], ["Si", 0.94, 4.188, 5.437], ["Si", 0.94, 8.785, 5.422], ["Co", 0.94, 1.88, 5.411], ["Si", 2.819, 1.112, 6.496], ["Co", 2.819, 8.009, 6.506], ["Si", 2.819, 5.707, 6.515], ["Si", 0.94, 2.632, 7.577], ["Si", 0.94, 7.255, 7.585], ["Co", 0.94, 4.945, 7.639], ["Si", 2.819, 8.785, 8.642], ["Co", 2.819, 1.873, 8.679], ["Si", 2.819, 4.176, 8.696], ["Si", 0.94, 1.089, 9.765], ["Si", 0.94, 5.711, 9.765], ["Co", 0.94, 8.017, 9.797], ["Si", 2.819, 7.247, 10.722], ["Si", 2.819, 2.502, 10.791], ["Co", 2.819, 4.936, 10.97], ["Si", 0.94, 3.969, 11.68], ["Si", 0.94, 8.695, 11.978], ["Co", 0.94, 1.789, 12.08], ["Si", 2.819, 7.212, 13.095], ["S", 2.819, 4.694, 13.195], ["Si", 2.819, 2.161, 13.304], ["Co", 0.94, 7.671, 14.141], ["Si", 0.94, 0.785, 14.289], ["Si", 0.94, 5.456, 14.394], ["Si", 2.819, 8.419, 15.399], ["Co", 2.819, 1.513, 15.403], ["Si", 2.819, 3.691, 15.707], ["Co", 0.94, 4.592, 16.424], ["Si", 0.94, 6.937, 16.479], ["Si", 0.94, 2.21, 16.563], ["Co", 2.819, 7.654, 17.545], ["Si", 2.819, 0.731, 17.62], ["Si", 2.819, 5.379, 17.627], ["Si", 0.94, 8.414, 18.682], ["Si", 0.94, 3.819, 18.686], ["Co", 0.94, 1.508, 18.698], ["Si", 2.819, 2.288, 19.779], ["Si", 2.819, 6.901, 19.761], ["Co", 2.819, 4.589, 19.752], ["Si", 0.94, 5.357, 20.849], ["Si", 0.94, 0.751, 20.872], ["Co", 0.94, 7.657, 20.848]], "upper_crystal": {"fills_the_heights_above_A": 21.397, "vectors_A": [[3.7587, 0.0, 0.0], [0.0, 9.2068, 0.0], [-1.8793, 3.0689, 1.085]], "atoms_A": [["Co", 0.94, 10.735, 12.174], ["Si", 0.94, 9.968, 14.344], ["Si", 0.94, 8.434, 18.684]]}}, "run_times": ["r²SCAN relaxation between two leads, in our DFT code (87 atoms): 24 s on one H200.", "r²SCAN relaxation of a bicrystal and its third vector, in our DFT code (198 atoms): 174 s on 32 vCPUs (AMD EPYC).", "r²SCAN relaxation of a bicrystal and its third vector, in our DFT code (198 atoms): 11 s on one H100.", "r²SCAN relaxation between two leads, in our DFT code, 2 runs (87 to 261 atoms): 114 to 751 s each on 32 vCPUs (AMD EPYC 9755).", "r²SCAN transmission in our DFT code, 2 runs (135 to 405 atoms): 70 to 440 s each on one H100.", "PBEsol transmission in our DFT code (405 atoms): 299 s on one H100.", "LAK transmission in our DFT code, 2 runs (135 to 405 atoms): 63 to 440 s each on one H100.", "PBEsol transmission in our DFT code, 2 runs (135 atoms): 467 to 955 s each on 32 vCPUs (AMD EPYC).", "r²SCAN relaxation of a bicrystal and its third vector, in our DFT code, 2 runs (66 atoms): 37 to 152 s each on 16 vCPUs (AMD EPYC, Intel Xeon 6975P-C).", "r²SCAN transmission in our DFT code (135 atoms): 1,053 s on 32 vCPUs (Intel Xeon).", "LAK transmission in our DFT code (135 atoms): 1,056 s on 32 vCPUs (AMD EPYC)."]}